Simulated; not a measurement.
{"formula": "KMgBi", "space_group": "P4/nmm", "property": "band gap", "method": {"name": "HSE06, without phonons or spin–orbit coupling, but for the values that name the coupling", "program": "dft", "known_error": "In our tests on 56 compounds of Tl, Pb or Bi, HSE06 without spin–orbit coupling missed the measured gap by 0.5 eV on average, and was usually too wide."}, "notes": ["The change that spin–orbit coupling makes to the gap is from HSE06 made self-consistent with it.", "The gap with the coupling is the one to compare with measurement.", "In our tests on 16 gaps under 4 eV, HSE06 with the coupling was 0.2 eV narrower than measured on average, and it can be 1 eV narrower in an ionic crystal.", "The remaining notes are on the crystal's structure and ground state.", "The ground state's two gaps alone don't show whether spin–orbit coupling has inverted the bands."], "caution": "Some of these results are doubtful; see the notes after them.", "values": {"band_gap_eV": 1.05, "gap_type": "direct", "valence_top_at": "Γ", "conduction_bottom_at": "Γ", "least_direct_gap_eV": 1.05, "band_gap_with_spin_orbit_eV": 0.44, "least_direct_gap_with_spin_orbit_eV": 0.44}, "measured": ["The measured band gap is about 0.02 eV, at 5.2 K, by scanning tunnelling spectroscopy, on a single crystal, taken here to be of the form with space group P4/nmm (Liu et al., arXiv:2106.10250, 2021).", "A measured gap includes the effects of vibrations and of spin–orbit coupling, which usually narrow it, and an optical one is lower again by the exciton's binding. Where the gap is indirect, a value that isn't said to be direct or indirect may be the lowest direct gap.", "Measured: band gap 0.02 eV (single crystal, 5.2 K, scanning tunnelling spectroscopy)."], "structure": {"origin_choice": 2, "cell": {"a": 4.871, "c": 8.343}, "sites": [["K", "2c", 0.25, 0.25, 0.3505], ["Mg", "2a", 0.75, 0.25, 0], ["Bi", "2c", 0.25, 0.25, 0.7933]], "relaxed_in": "r²SCAN+rVV10", "starting_structure": "a calculated one from the Materials Project"}, "ground_state": {"method": "r²SCAN+rVV10", "program": "dft", "energy_above_hull_meV_per_atom": 0, "band_gap_eV": 0.98, "band_gap_with_spin_orbit_eV": 0.44, "magnetic_order": "none"}, "notes_on_the_results": {"notes": ["In so narrow a gap the coupling may have inverted the bands, which this calculation doesn't check."]}, "run_times": {"this_property": ["HSE06 single point (6 atoms, 72 k-points): 12 s on 16 vCPUs (AMD EPYC).", "HSE06+SOC single point (6 atoms, 72 k-points): 49 s on 16 vCPUs (AMD EPYC).", "Together these used 16 vCPU-minutes."]}}